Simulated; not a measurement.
{"formula": "La3Pt2Al9", "space_group": "Immm", "property": "relaxed structure and formation energy", "method": {"name": "r²SCAN", "program": "dft", "known_error": "On alloys and other crystals with few anions or none in our tests, it missed measured formation enthalpies by 0.05 eV per atom and volumes by 1.5% on average. Its competing phases and elements may have used any of our builds. Put on one zero, their energies agreed within 0.13 meV per atom in nine of ten, but about one magnetic run in fifty ended in another state."}, "notes": ["A learned potential took the relaxation's first steps, and DFT finished it. No distortion of lower symmetry was looked for, except any that an order of spins or orbitals brings, so the crystal may be unstable against one.", "The values with spin–orbit coupling rest on a further run, with no atom moved. All the others leave it out.", "The hull is built from a list of measured and predicted phases of these elements, in the same method. Most of those were relaxed by a learned potential and then loosely by DFT, which in a few left the potential's cell as it was.", "In our tests the cohesive energies of 22 transition metals missed by 0.4 eV per atom on average, and a compound carries its elements' errors in proportion.", "The states at the Fermi level are averaged over about 0.1 eV.", "A label such as La1 counts that element's sites, in the structure's order.", "The formation energy is relative to double hcp La, fcc Pt and fcc Al.", "Our list of phases has no other structure of this formula, so none was compared."], "values": {"formation_energy_eV_per_atom": -0.73, "energy_above_hull_meV_per_atom": 70, "cohesive_energy_eV_per_atom": 4.69, "band_gap_eV": 0.0, "states_at_fermi_level_per_eV_per_atom": 0.39, "unenhanced_sommerfeld_coefficient_mJ_per_K2_per_mol_of_atoms": 0.92, "density_g_per_cm3": 6.1, "volume_Å3_per_atom": 20.41, "magnetic_order": "none", "formation_energy_with_spin_orbit_eV_per_atom": -0.726, "band_gap_with_spin_orbit_eV": 0.0, "states_at_fermi_level_with_spin_orbit_per_eV_per_atom": 0.4, "dimensions_of_bonding": 3, "is_polar": false, "nearest_neighbours_Å": {"Pt–Al": 2.53, "Al–Al": 2.7, "La–Al": 3.22}, "neighbours": {"La1": "12 Al (4 at 3.25 and 8 at 3.34 Å), 4 Pt at 3.60 Å and 2 La at 3.98 Å", "La2": "10 Al (6 at 3.22 and 4 at 3.26 Å), 2 Pt at 3.28 Å and 1 La at 3.98 Å [4 more Al at 3.74 to 3.79 Å]", "Pt": "8 Al (2 at 2.53, 4 at 2.67 and 2 at 3.17 Å) and 4 La (2 at 3.28 and 2 at 3.60 Å)", "Al1": "4 Al at 2.72 Å, 4 Pt at 3.17 Å and 4 La at 3.22 Å", "Al2": "2 Pt at 2.67 Å, 5 Al at 2.70 to 3.03 Å and 3 La (1 at 3.25 and 2 at 3.26 Å)", "Al3": "1 Pt at 2.53 Å, 4 Al (2 at 2.70, 1 at 2.82 and 1 at 2.86 Å) and 4 La (2 at 3.22 and 2 at 3.34 Å)"}, "lowest_mixture_of_other_formulas": [{"formula": "La4Pt9Al24", "space_group": "P-1", "share_of_atoms": 0.378, "formation_energy_eV_per_atom": -0.968, "structure_is_by_analogy": true}, {"formula": "LaAl2", "space_group": "Fd-3m", "share_of_atoms": 0.367, "formation_energy_eV_per_atom": -0.541, "structure_is_from": "the Materials Project"}, {"formula": "LaPtAl3", "space_group": "I4mm", "share_of_atoms": 0.255, "formation_energy_eV_per_atom": -0.922, "structure_is_from": "Alexandria"}], "energy_above_that_mixture_meV_per_atom": 70}, "structure": {"cell": {"a": 4.389, "b": 10.274, "c": 12.673}, "sites": [["La", "2a", 0, 0, 0], ["La", "4i", 0, 0, 0.3142], ["Pt", "4h", 0, 0.2228, 0.5], ["Al", "2d", 0.5, 0, 0.5], ["Al", "8l", 0, 0.2803, 0.1195], ["Al", "8l", 0, 0.3628, 0.3354]], "relaxed_in": "r²SCAN", "before_relaxation": {"source": "a calculated one from the Alexandria database", "space_group": "Immm", "cell": {"a": 4.401, "b": 10.272, "c": 12.696}, "sites": [["La", "2a", 0, 0, 0], ["La", "4i", 0, 0, 0.3152], ["Pt", "4h", 0, 0.2221, 0.5], ["Al", "2d", 0.5, 0, 0.5], ["Al", "8l", 0, 0.2799, 0.1212], ["Al", "8l", 0, 0.3651, 0.3352]]}}, "notes_on_the_results": {"notes": ["No lower state came from starting with parallel or opposed spins."]}, "run_times": {"relaxation_and_ground_state": ["The learned potential PET-MAD, first guess at the structure, which DFT may not use (14 atoms): 13 s on 4 vCPUs (AMD EPYC).", "r²SCAN single point, 4 runs (14 atoms): from 10 s (135 k-points, light settings) to 13 s (40 k-points, spin-polarised) on 4 vCPUs (AMD EPYC), summing to 45 s.", "r²SCAN single point, 10 runs: from 8 s (14 atoms, 324 k-points) to 22 s (28 atoms, 96 k-points, spin-polarised, light settings) on 16 vCPUs (AMD EPYC), summing to 2.3 min.", "r²SCAN relaxation (14 atoms, 135 k-points, 7 steps): 14 s on 16 vCPUs (AMD EPYC).", "r²SCAN single point with band energies (14 atoms, 160 k-points, bands at 135 k-points): 13 s on 16 vCPUs (Intel Xeon).", "r²SCAN single point with density of states (14 atoms, 81 k-points, 648-point k-mesh for the density of states): 10 s on 16 vCPUs (AMD EPYC).", "r²SCAN+SOC single point with density of states (14 atoms, 81 k-points, 648-point k-mesh for the density of states): 31 s on 16 vCPUs (AMD EPYC).", "Together these used 58 vCPU-minutes."]}}